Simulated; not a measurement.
{"formula": "Pd6ZnBi", "space_group": "P4/mmm", "property": "relaxed structure and formation energy", "method": {"name": "r²SCAN", "program": "dft", "known_error": "On alloys and other crystals with few anions or none in our tests, it missed measured formation enthalpies by 0.05 eV per atom and volumes by 1.5% on average. Its competing phases and elements may have used one too. Put on one zero, their energies agreed within 0.13 meV per atom in nine of ten, but about one magnetic run in fifty ended in another state."}, "notes": ["A learned potential took the relaxation's first steps, and DFT finished it. No distortion of lower symmetry was looked for, except any that an order of spins or orbitals brings, so the crystal may be unstable against one.", "The values with spin–orbit coupling rest on a further run, with no atom moved. All the others leave it out. In our tests on four compounds of Pb, formation energies lay 0.12 eV per atom below measured enthalpies on average without the coupling, and 0.03 below with it.", "The hull is built from a list of measured and predicted phases of these elements, in the same method. Most of those were relaxed by a learned potential and then loosely by DFT, which in a few left the potential's cell as it was.", "In our tests the cohesive energies of 22 transition metals missed by 0.4 eV per atom on average, and a compound carries its elements' errors in proportion.", "Without spin–orbit coupling, which lowers free atoms of Tl, Pb, Bi and Po, the cohesive energy is too high.", "The states at the Fermi level are averaged over about 0.1 eV.", "A label such as Pd1 counts that element's sites, in the structure's order.", "The formation energy is relative to fcc Pd (ferromagnetic in r²SCAN, unlike the real metal; the moments lower that metal by about 10 meV per Pd atom), hcp Zn and rhombohedral Bi.", "Our list of phases has no other structure of this formula, so none was compared."], "values": {"formation_energy_eV_per_atom": -0.294, "energy_above_hull_meV_per_atom": 19, "cohesive_energy_eV_per_atom": 3.84, "band_gap_eV": 0.0, "states_at_fermi_level_per_eV_per_atom": 0.73, "unenhanced_sommerfeld_coefficient_mJ_per_K2_per_mol_of_atoms": 1.73, "density_g_per_cm3": 11.95, "volume_Å3_per_atom": 15.86, "magnetic_order": "none", "formation_energy_with_spin_orbit_eV_per_atom": -0.265, "band_gap_with_spin_orbit_eV": 0.0, "states_at_fermi_level_with_spin_orbit_per_eV_per_atom": 0.73, "dimensions_of_bonding": 3, "is_polar": false, "nearest_neighbours_Å": {"Pd–Pd": 2.73, "Pd–Zn": 2.73, "Pd–Bi": 2.83}, "neighbours": {"Pd1": "8 Pd at 2.73 Å and 4 Zn at 2.83 Å [cuboctahedron]", "Pd2": "4 Bi at 2.83 Å and 8 Pd at 2.90 Å [cuboctahedron]", "Pd3": "8 Pd (2 at 2.73, 4 at 2.83 and 2 at 2.90 Å), 2 Zn at 2.73 Å and 2 Bi at 2.90 Å [cuboctahedron]", "Zn": "12 Pd (8 at 2.73 and 4 at 2.83 Å) [cuboctahedron]", "Bi": "12 Pd (4 at 2.83 and 8 at 2.90 Å) [cuboctahedron]"}, "shortest_distances_of_other_pairs_Å": {"Zn–Bi": 3.95}, "lowest_mixture_of_other_formulas": [{"formula": "Pd5Bi", "space_group": "C2/m", "share_of_atoms": 0.375, "formation_energy_eV_per_atom": -0.195, "structure_is_from": "Alexandria"}, {"formula": "Pd2Zn", "space_group": "Pnma", "share_of_atoms": 0.375, "formation_energy_eV_per_atom": -0.48, "structure_is_from": "the Materials Project"}, {"formula": "Pd3Bi", "space_group": "Pmma", "share_of_atoms": 0.25, "formation_energy_eV_per_atom": -0.239, "structure_is_from": "the Materials Project"}], "energy_above_that_mixture_meV_per_atom": 19}, "structure": {"cell": {"a": 4.009, "c": 7.892}, "sites": [["Pd", "1a", 0, 0, 0], ["Pd", "1b", 0, 0, 0.5], ["Pd", "4i", 0, 0.5, 0.2348], ["Zn", "1c", 0.5, 0.5, 0], ["Bi", "1d", 0.5, 0.5, 0.5]], "relaxed_in": "r²SCAN", "before_relaxation": {"source": "a calculated one from the Alexandria database", "space_group": "P4/mmm", "cell": {"a": 4.034, "c": 8.019}, "sites": [["Pd", "1a", 0, 0, 0], ["Pd", "1b", 0, 0, 0.5], ["Pd", "4i", 0, 0.5, 0.2358], ["Zn", "1c", 0.5, 0.5, 0], ["Bi", "1d", 0.5, 0.5, 0.5]]}}, "notes_on_the_results": {"notes": ["The relaxed crystal is itself among the listed phases, one from Alexandria.", "No lower state came from starting with parallel or opposed spins."]}, "run_times": {"relaxation_and_ground_state": ["The learned potential PET-MAD, first guess at the structure, which DFT may not use (8 atoms): 12 s on 4 vCPUs (AMD EPYC).", "r²SCAN single point, 15 runs: from 8 s (8 atoms, 288 k-points, light settings) to 31 s (16 atoms, 144 k-points, spin-polarised, light settings) on 4 vCPUs (AMD EPYC), summing to 4.4 min.", "r²SCAN single point (16 atoms, 144 k-points, spin-polarised, light settings): 13 s on 16 vCPUs (AMD EPYC).", "r²SCAN relaxation (8 atoms, 294 k-points, 5 steps): 17 s on 4 vCPUs (AMD EPYC).", "r²SCAN single point with band energies (8 atoms, 384 k-points, bands at 160 k-points): 20 s on 4 vCPUs (AMD EPYC).", "r²SCAN single point with density of states (8 atoms, 144 k-points, 1,152-point k-mesh for the density of states): 24 s on 4 vCPUs (AMD EPYC).", "r²SCAN+SOC single point with density of states (8 atoms, 144 k-points, 1,152-point k-mesh for the density of states): 21 s on 16 vCPUs (AMD EPYC).", "Together these used 31 vCPU-minutes."]}}